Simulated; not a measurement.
{"formula": "Rb2ZnH4", "space_group": "Pnma", "property": "point defect", "of": {"defect": "interstitial H"}, "method": {"name": "r²SCAN supercell at one k-point, searched from several starting structures in PBEsol, corrected for its size, and set against HSE06's band edges", "program": "VASP 6.6.1, with our DFT code for the band edges and the permittivity, and pydefect 0.10.1 for the correction", "known_error": "Hydrogen's levels were 0.07 eV from measured ones on average in eight semiconductors, though in wide gaps it came out deep where a shallow state is also seen; formation energies were 0.5 eV off for Schottky and Frenkel pairs, nearly all in halides, and a like calculation of neutral oxygen vacancies was 0.8 eV off."}, "notes": ["Charges from +1 to −1 were calculated, in a supercell of 56 atoms whose images lie 10.1 Å apart. There, at one mean-value k-point, away from Γ, VASP relaxed twelve defect structures with PBEsol, and then, with r²SCAN, the best at each charge that the defect held. A relaxation stops, often at its first step in the second functional, once it is predicted to gain under 4 meV more in the first or 8 meV in the second, and that gain is counted. One that runs out of steps may have up to 50 meV left. The size correction (after Kumagai and Oba) uses a static permittivity of 6.5 to 7.2 by axis.", "Only its likeliest places were calculated, so a lower one may have been missed. Only the nearest neighbours are listed, so longer bonds may be left out. HSE06 often makes so wide a gap too narrow, by a few tenths of an eV or, in the widest, by over 2 eV, so levels may lie further from one edge or both than is given, and one just inside the true gap may be missed. The edges' error also passes into the formation energies of charged states, and of those with a shallow or localised carrier.", "The remaining notes are on the crystal's structure and ground state.", "The gap in r²SCAN is typically 20 to 30% too narrow, by our tests."], "structure": {"cell": {"a": 8.142, "b": 5.997, "c": 10.55}, "sites": [["Rb", "4c", 0.0172, 0.25, 0.185], ["Rb", "4c", 0.3407, 0.25, 0.9045], ["Zn", "4c", 0.2578, 0.25, 0.5825], ["H", "4c", 0.1949, 0.25, 0.4337], ["H", "4c", 0.459, 0.25, 0.5937], ["H", "8d", 0.1835, 0.0261, 0.652]], "relaxed_in": "r²SCAN", "starting_structure": "a calculated one from the Materials Project"}, "values": {"host_band_gap_eV": 5.19, "stable_charges": [1, -1], "further_charges_may_be_stable": true, "transition_levels": [{"charges": "+1/-1", "above_valence_band_eV": 3.22, "below_conduction_band_eV": 1.97}], "formation_energy_with_fermi_level_at_valence_band_top_eV": {"+1": -1.05, "0": 2.24, "-1": 5.39}, "formation_energy_with_fermi_level_in_mid_gap_eV": 1.54, "growth_for_these_energies": {"chemical_potentials_from_elements_at_0_K_eV": {"H": -0.55}, "in_equilibrium_with": ["elemental Rb", "solid RbZn₁₃ from the Materials Project"]}, "capture_of_a_carrier": {"charge_before": -1, "captures": "hole", "zero_phonon_line_eV": 3.15, "relaxation_energy_eV": 1.6, "mean_phonon_energy_meV": null, "huang_rhys_factor": null, "classical_barrier_to_nonradiative_capture_eV": null, "emission_peak_if_radiative_eV": 1.55, "emission_width_at_300_K_eV": 0.73}}, "ground_state": {"method": "r²SCAN", "program": "our DFT code", "energy_above_hull_meV_per_atom": 0, "magnetic_order": "none"}, "notes_on_the_results": {"notes": ["Aligned by the mean electrostatic potential, HSE06's valence-band top lies 0.47 eV below r²SCAN's, and its conduction-band bottom 0.14 eV above r²SCAN's, whose gap is 4.58 eV with the supercell's settings. Unless it is said below, a deep level stays put while those edges move, so its depth changes by that edge's shift.", "The level (+1/−1) takes more than one electron at once, but there the charge 0 lies 0.07 eV higher, so near that a negative U isn't shown.", "At a charge of −1, it has 1 Zn at 1.65 Å. At a charge of +1, it has 1 H at 0.80 Å.", "By these energies the crystal can't form from H₂ at 1000 K and 1 bar (−0.71 eV for H), so the growth that needs the least of that gas is taken, whether or not it is the best. From H₂ gas at 1000 K and 1 bar, whatever else that would form, H⁺ costs −0.89 eV with the Fermi level at the valence-band top.", "At a charge of −1 the defect can capture a hole from the valence-band top, which frees 3.15 eV. The atoms then rearrange, by 12.0 amu^½ Å in mass-weighted distance, and give 1.60 eV to phonons, so the emission peaks at 1.55 eV. Of that relaxation, 0.34 eV is the correction for the cell's size, mostly for the ions' polarisation beyond it. The motion and its forces are only those within the cell. An atom moves by 1.5 Å or more, so that distance is too long if a like site lies nearer. By the forces that set off that motion, the phonons' mean energy is 38 meV, and so the Huang–Rhys factor is 42. That makes the band 0.58 eV wide at half its height in the cold, and 0.73 eV at 300 K. The two states' parabolas cross 0.38 eV up, which is the classical barrier to capture without light. Any error in HSE06's gap passes into these energies. This capture is at the level (0/−1), 3.15 eV above the valence-band top and 2.04 eV below the conduction-band bottom. That isn't among the levels above, since the state at a charge of 0 misses being stable by 0.07 eV where it comes nearest. In that state, with one unpaired electron and 58% of the atoms' spin on one Zn and one H, it has 1 H at 0.85 Å. One pair of parabolas doesn't describe so long a move, so the phonons' energy, the Huang–Rhys factor and the barrier can't be trusted. The hole is taken from its band's edge, though by this method it first traps itself in this crystal, by 0.81 eV, which would lower the zero-phonon line by as much. In our tests in GaN, this method's emission peaks were 0.15 to 0.9 eV too low.", "With the Fermi level less than 1.05 eV above the valence-band top its energy is below zero, so it would form until it had pushed the Fermi level back."]}, "run_times": {"this_property": ["Our DFT code, r²SCAN single point (28 atoms, 24 k-points): 13 s on 4 vCPUs (AMD EPYC).", "Our DFT code, HSE06 single point with band energies (28 atoms, 18 k-points, bands at 4 k-points): 2.6 min on 16 vCPUs (AMD EPYC).", "Our DFT code, r²SCAN single point with band energies (28 atoms, 54 k-points, bands at 4 k-points): 7 s on 16 vCPUs (AMD EPYC).", "Our DFT code, r²SCAN DFPT Γ-point phonons, permittivity and Born charges with their ground state (28 atoms, 24 k-points, further k-points of its own for the field's response): 58 s on 16 vCPUs (AMD EPYC).", "pydefect, finite-size charge corrections, 13 runs: 2 s each on 4 vCPUs, summing to 26 s.", "Its runs, timed or not, include those on the perfect crystal, and any on an element, but not those behind its hull of competing phases."]}}